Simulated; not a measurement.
{"formula": "LaB2C2", "space_group": "P4/mbm", "property": "vacancy", "of": {"defect": "La vacancy", "charge": 0}, "method": {"name": "r²SCAN supercell, relaxed in a fixed cell", "program": "dft", "known_error": "In 25 pure metals the vacancy's energy was 0.3 eV from the measured one on average and up to 1.1 eV off; no alloy or metallic compound was checked, and of magnetic compounds only two oxides, whose O vacancies were 0.3 and 0.9 eV too high."}, "notes": ["It is in a supercell of 80 atoms that repeats every 10.8 Å.", "Its cell was run without spin, so no moment was looked for.", "In the compound the chemical potential of La is at most its element's, and wherever it is lower, the vacancy costs less by as much."], "values": {"formation_energy_with_its_atom_put_in_its_element_eV": 3.47, "the_same_with_no_atom_moved_eV": 3.89, "element_as": "double hcp La (space group P6_3/mmc)", "change_of_net_moment_muB": null}, "structure": {"cell": {"a": 5.39, "c": 4}, "sites": [["La", "2a", 0, 0, 0], ["B", "4h", 0.1379, 0.6379, 0.5], ["C", "4h", 0.339, 0.839, 0.5]], "relaxed_in": "r²SCAN", "starting_structure": "a measured one from the Crystallography Open Database"}, "ground_state": {"method": "r²SCAN", "program": "dft", "energy_above_hull_meV_per_atom": 0, "magnetic_order": "none"}, "notes_on_the_results": {"notes": ["Relaxing moves the nearest atoms: 8 C by 0.05 Å outwards; 8 B by 0.01 Å inwards.", "A learned potential (PET-OMat) gave DFT its first guess, and found no other low minimum by pushing the atoms around this vacancy."]}, "run_times": {"this_property": ["The learned potential PET-OMat, relaxations of a supercell with a vacancy (79 atoms, 1 defect position): 73 s on 16 vCPUs (AMD EPYC).", "r²SCAN relaxation in a fixed cell, 2 runs (16 k-points, 4 steps): 11 s (79 atoms) and 21 s (80 atoms) on 16 vCPUs (AMD EPYC).", "r²SCAN single point, 2 runs (10 atoms): 9 s (128 k-points) and 29 s (1,600 k-points) on 4 vCPUs (Intel Xeon).", "r²SCAN single point, 2 runs (79 atoms): 11 s (16 k-points) and 57 s (200 k-points) on 16 vCPUs (AMD EPYC).", "Together these used 49 vCPU-minutes.", "Its runs, timed or not, include those on the perfect crystal, but not any shared ones behind its element's energy."]}}